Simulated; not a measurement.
{"formula": "Mg6NbGa12", "space_group": "R-3", "property": "relaxed structure and formation energy", "method": {"name": "r²SCAN", "program": "dft", "known_error": "On alloys and other crystals with few anions or none in our tests, it missed measured formation enthalpies by 0.05 eV per atom and volumes by 1.5% on average. Its competing phases and elements may have used any of our builds. Put on one zero, their energies agreed within 0.13 meV per atom in nine of ten, but about one magnetic run in fifty ended in another state."}, "notes": ["A learned potential took the relaxation's first steps, and DFT finished it. No distortion of lower symmetry was looked for, except any that an order of spins or orbitals brings, so the crystal may be unstable against one.", "The hull is built from a list of measured and predicted phases of these elements, in the same method. Most of those were relaxed by a learned potential and then loosely by DFT, which in a few left the potential's cell as it was.", "In our tests the cohesive energies of 22 transition metals missed by 0.4 eV per atom on average, and a compound carries its elements' errors in proportion.", "The states at the Fermi level are averaged over about 0.1 eV.", "A label such as Ga1 counts that element's sites, in the structure's order.", "The formation energy is relative to hcp Mg, bcc Nb and α-Ga.", "Our list of phases has no other structure of this formula, so none was compared."], "values": {"formation_energy_eV_per_atom": -0.06, "energy_above_hull_meV_per_atom": 138, "cohesive_energy_eV_per_atom": 2.73, "band_gap_eV": 0.0, "states_at_fermi_level_per_eV_per_atom": 0.43, "unenhanced_sommerfeld_coefficient_mJ_per_K2_per_mol_of_atoms": 1.01, "density_g_per_cm3": 5.28, "volume_Å3_per_atom": 17.8, "magnetic_order": "none", "dimensions_of_bonding": 3, "is_polar": false, "nearest_neighbours_Å": {"Ga–Ga": 2.8, "Mg–Ga": 2.82, "Nb–Ga": 2.83}, "neighbours": {"Mg": "9 Ga at 2.82 to 3.08 Å and 3 Mg (2 at 2.99 and 1 at 3.05 Å) [cuboctahedron]", "Nb": "12 Ga (6 at 2.83 and 6 at 2.92 Å) [cuboctahedron]", "Ga1": "7 Ga at 2.80 to 3.06 Å, 4 Mg at 2.82 to 3.05 Å and 1 Nb at 2.83 Å [cuboctahedron]", "Ga2": "6 Ga at 2.80 to 3.04 Å, 5 Mg at 2.91 to 3.08 Å and 1 Nb at 2.92 Å [cuboctahedron]"}, "lowest_mixture_of_other_formulas": [{"formula": "MgGa2", "space_group": "P6_3/mmc", "share_of_atoms": 0.474, "formation_energy_eV_per_atom": -0.149, "structure_is_from": "the Materials Project"}, {"formula": "MgGa", "space_group": "Cmcm", "share_of_atoms": 0.316, "formation_energy_eV_per_atom": -0.173, "structure_is_by_analogy": true}, {"formula": "NbGa3", "space_group": "I4/mmm", "share_of_atoms": 0.21, "formation_energy_eV_per_atom": -0.348, "structure_is_from": "the Materials Project"}], "energy_above_that_mixture_meV_per_atom": 138}, "structure": {"cell": {"a": 12.872, "c": 7.07}, "sites": [["Mg", "18f", 0.0304, 0.2701, 0.3495], ["Nb", "3a", 0, 0, 0], ["Ga", "18f", 0.0112, 0.1369, 0.6798], ["Ga", "18f", 0.0732, 0.5601, 0.6648]], "relaxed_in": "r²SCAN", "before_relaxation": {"source": "a calculated one from the Alexandria database", "space_group": "R-3", "cell": {"a": 12.972, "c": 7.22}, "sites": [["Mg", "18f", 0.0303, 0.2717, 0.35], ["Nb", "3a", 0, 0, 0], ["Ga", "18f", 0.0103, 0.136, 0.6796], ["Ga", "18f", 0.0736, 0.5595, 0.6646]]}}, "notes_on_the_results": {"notes": ["No lower state came from starting with parallel or opposed spins. The first, coarse run had moments, which died in the relaxation."]}, "run_times": {"relaxation_and_ground_state": ["The learned potential PET-MAD, first guess at the structure, which DFT may not use (19 atoms): 11 s on 4 vCPUs (AMD EPYC).", "r²SCAN single point, 3 runs (19 atoms): from 21 s (112 k-points, light settings) to 30 s (28 k-points, spin-polarised) on 4 vCPUs (Intel Xeon), summing to 75 s.", "r²SCAN single point, 7 runs: from 11 s (19 atoms, 112 k-points, spin-polarised, light settings) to 98 s (38 atoms, 56 k-points, spin-polarised, light settings) on 16 vCPUs (Intel Xeon), summing to 4.4 min.", "r²SCAN relaxation, 3 runs (19 atoms): from 41 s (7×7×7 k-mesh, 5 steps) to 54 s (108 k-points, spin-polarised, 6 steps) on 16 vCPUs, summing to 2.5 min.", "r²SCAN single point with band energies (19 atoms, 135 k-points, bands at 133 k-points): 30 s on 16 vCPUs (Intel Xeon).", "Together these used 2.1 vCPU-hours."]}}